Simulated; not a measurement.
{"formula": "Rh2In3", "space_group": "Immm", "property": "relaxed structure and formation energy", "method": {"name": "r²SCAN", "program": "dft", "known_error": "On alloys and other crystals with few anions or none in our tests, it missed measured formation enthalpies by 0.05 eV per atom and volumes by 1.5% on average. Its competing phases and elements may have used any of our builds. Put on one zero, their energies agreed within 0.13 meV per atom in nine of ten, but about one magnetic run in fifty ended in another state."}, "notes": ["A learned potential took the relaxation's first steps, and DFT finished it. No distortion of lower symmetry was looked for, except any that an order of spins or orbitals brings, so the crystal may be unstable against one.", "The hull is built from a list of measured and predicted phases of these elements, in the same method. Most of those were relaxed by a learned potential and then loosely by DFT, which in a few left the potential's cell as it was.", "In our tests the cohesive energies of 22 transition metals missed by 0.4 eV per atom on average, and a compound carries its elements' errors in proportion.", "The states at the Fermi level are averaged over about 0.1 eV.", "A label such as In1 counts that element's sites, in the structure's order.", "The formation energy is relative to fcc Rh and tetragonal In."], "caution": "Some of these results are doubtful; see the notes after them.", "values": {"formation_energy_eV_per_atom": -0.384, "energy_above_hull_meV_per_atom": 96, "cohesive_energy_eV_per_atom": 4.0, "band_gap_eV": 0.0, "states_at_fermi_level_per_eV_per_atom": 0.38, "unenhanced_sommerfeld_coefficient_mJ_per_K2_per_mol_of_atoms": 0.9, "density_g_per_cm3": 9.75, "volume_Å3_per_atom": 18.74, "magnetic_order": "none", "dimensions_of_bonding": 3, "is_polar": false, "nearest_neighbours_Å": {"Rh–In": 2.63}, "neighbours": {"Rh": "8 In (2 at 2.63, 2 at 2.81 and 4 at 2.91 Å) and 2 Rh at 2.69 and 3.13 Å", "In1": "4 Rh at 2.63 Å and 8 In (4 at 3.14 and 4 at 3.27 Å)", "In2": "6 Rh (2 at 2.81 and 4 at 2.91 Å) and 5 In (1 at 2.97, 2 at 3.14 and 2 at 3.27 Å)"}, "lowest_mixture_of_other_formulas": [{"formula": "Rh5In6", "space_group": "P-3m1", "share_of_atoms": 0.733, "formation_energy_eV_per_atom": -0.512, "structure_is_from": "our own calculations"}, {"formula": "RhIn3", "space_group": "P4_2/mnm", "share_of_atoms": 0.267, "formation_energy_eV_per_atom": -0.392, "structure_is_from": "the Materials Project"}], "energy_above_that_mixture_meV_per_atom": 96}, "structure": {"cell": {"a": 4.212, "b": 5.828, "c": 7.633}, "sites": [["Rh", "4g", 0, 0.2689, 0], ["In", "2b", 0, 0.5, 0.5], ["In", "4i", 0, 0, 0.3054]], "relaxed_in": "r²SCAN", "before_relaxation": {"source": "a calculated one from the Alexandria database", "space_group": "Immm", "cell": {"a": 4.261, "b": 5.871, "c": 7.711}, "sites": [["Rh", "4g", 0, 0.2691, 0], ["In", "2b", 0, 0.5, 0.5], ["In", "4i", 0, 0, 0.3054]]}}, "notes_on_the_results": {"notes": ["Another structure of this formula, one from Alexandria in space group P-3m1, lies 77 meV per atom below the crystal. That structure has a formation energy of −0.461 eV per atom and 19.2 Å³ per atom, and is listed with 5 atoms in its primitive cell. On its own mesh of k-points, that structure's gap is zero in r²SCAN.", "No lower state came from starting with parallel spins."]}, "run_times": {"relaxation_and_ground_state": ["The learned potential PET-MAD, first guess at the structure, which DFT may not use (5 atoms): 11 s on 4 vCPUs (Intel Xeon).", "r²SCAN single point, 5 runs (5 atoms): from 9 s (360 k-points, light settings) to 20 s (1,152 k-points) on 4 vCPUs (Intel Xeon), summing to 62 s.", "r²SCAN relaxation (5 atoms, 576 k-points, 6 steps): 17 s on 4 vCPUs (Intel Xeon).", "r²SCAN single point with band energies (5 atoms, 576 k-points, bands at 356 k-points): 27 s on 4 vCPUs (Intel Xeon).", "Together these used 7.8 vCPU-minutes."]}}